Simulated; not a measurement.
{"formula": "K2TlScBr6", "space_group": "R3", "property": "orbital make-up of the electronic states", "method": {"name": "r²SCAN+rVV10, with Löwdin's projections of the states", "program": "our DFT code", "known_error": "In our tests on 61 crystals, our DFT code and VASP agreed within 0.05 eV on a centre and 1 point on a share nine times in ten, but another choice of orbitals often changes a share by 10 to 60% of itself, and typically moves a centre by 0.1 eV, or by 0.3 for an early metal's d and 0.7 for a metal's p."}, "notes": ["Our DFT code projects the states on free atoms' orbitals, made orthogonal by Löwdin's method, and our own script averages over energy, so counts and shares are approximate.", "A shell's centre is the mean energy of the middle 80% of its filled states, over all its element's atoms, and its marks are the means around their 10% and 90% points. Its count includes its share of the bonds, so a formally empty shell has one too.", "Energies are from the valence-band top, and states are counted down to −17 eV. A shell may have gaps between its marks, so its centre is a mean and needn't be a level. Weight in a distant band can pull a mark far out, and the centre too.", "The shares of the highest filled and the lowest empty state are means over any states that are degenerate with them. Those within 0.3 eV can differ, since a flatter band nearby can outweigh that state.", "The rest of the states lies in shells that aren't named, such as most elements' outer s, or in no orbital, as between the atoms. Most metals' empty p shells aren't projected on, so their neighbours' counts and shares take in part of that weight.", "The d shell of Sc is wide enough to take in part of the neighbours' states, so its weight in the filled states can be too high.", "These states are calculated without spin–orbit coupling, which would split Br 4p and Tl 6p.", "The remaining notes are on the crystal's structure and ground state.", "The gap of a halide in r²SCAN+rVV10 is typically 25 to 35% too narrow, by our tests."], "structure": {"cell": {"a": 7.937, "c": 19.385}, "sites": [["K", "3a", 0, 0, 0], ["K", "3a", 0, 0, 0.4847], ["Tl", "3a", 0, 0, 0.2104], ["Sc", "3a", 0, 0, 0.7018], ["Br", "9b", 0.0351, 0.4142, 0.4438], ["Br", "9b", 0.0788, 0.6935, 0.2859]], "relaxed_in": "r²SCAN+rVV10", "starting_structure": "a calculated one from the Alexandria database"}, "values": {"filled_shells": {"K 3p": {"electrons_per_atom": 6.0, "centre_eV": -12.37, "lower_mark_eV": -12.4, "upper_mark_eV": -12.3}, "Tl 6s": {"electrons_per_atom": 1.9, "centre_eV": -3.28, "lower_mark_eV": -4.6, "upper_mark_eV": -0.1}, "Tl 6p": {"electrons_per_atom": 0.8, "centre_eV": null, "lower_mark_eV": null, "upper_mark_eV": -1.1}, "Sc 3d": {"electrons_per_atom": 1.5, "centre_eV": null, "lower_mark_eV": null, "upper_mark_eV": -1.4}, "Br 4p": {"electrons_per_atom": 5.5, "centre_eV": -1.59, "lower_mark_eV": -2.7, "upper_mark_eV": -0.7}}, "shares_within_0.3_eV_of_the_valence_band_top_percent": {"Br 4p": 72, "Tl 6s": 23, "Sc 3d": 3, "the rest": 2}, "shares_within_0.3_eV_of_the_conduction_band_bottom_percent": {"Sc 3d": 86, "Br 4p": 8, "Tl 6p": 3, "the rest": 3}, "shares_of_the_highest_filled_state_percent": {"Br 4p": 74, "Tl 6s": 24, "the rest": 2}, "shares_of_the_lowest_empty_state_percent": {"Sc 3d": 82, "Tl 6p": 11, "Br 4p": 4, "the rest": 4}}, "ground_state": {"method": "r²SCAN+rVV10", "program": "our DFT code", "energy_above_hull_meV_per_atom": 46, "magnetic_order": "none"}, "notes_on_the_results": {"notes": ["Part of Tl 6p lies far down, among the s bands, which pull its lower mark down to −13.8 eV, and can pull its centre too, which comes out at −4.37 eV, so neither is given as a value.", "Part of Sc 3d lies far down, among the s bands, which pull its lower mark down to −8.8 eV, and can pull its centre too, which comes out at −2.28 eV, so neither is given as a value.", "The highest energy at which K 3p holds most of the states is −12.29 eV, and the next band begins 2.45 eV above that."]}, "run_times": {"this_property": ["Our DFT code, r²SCAN+rVV10 single point with density of states (10 atoms, 4×4×4 k-mesh, 9×9×9 k-mesh for the density of states): 48 s on 16 vCPUs (Intel Xeon)."]}}